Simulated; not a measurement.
{"formula": "DyAuGe", "space_group": "P6_3mc", "property": "band gap", "method": {"name": "HSE06, without phonons or spin–orbit coupling", "program": "our DFT code", "known_error": "In our tests HSE06 closed several narrow gaps, of up to 0.3 eV, and an optical one of 0.75 eV. A zero can also be false where the real crystal has a lower symmetry."}, "notes": ["The remaining notes are on the crystal's structure and ground state.", "Dy is calculated as trivalent, with its 4f electrons held in the core, so their moment and levels are left out. Its PAW file is pslibrary's, regenerated with an added f projector that was set by agreement with VASP.", "The ground state's values with spin–orbit coupling are our DFT code's without it, plus the changes that VASP finds in r²SCAN, since our DFT code can't add it with our PAW files that hold 4f electrons in the core."], "caution": "Some of these results are doubtful; see the notes after them.", "values": {"band_gap_eV": 0.0}, "structure": {"cell": {"a": 4.423, "c": 7.336}, "sites": [["Dy", "2a", 0, 0, 0], ["Au", "2b", "1/3", "2/3", 0.2115], ["Ge", "2b", "1/3", "2/3", 0.792]], "relaxed_in": "r²SCAN", "starting_structure": "a calculated one from the Materials Project"}, "ground_state": {"method": "r²SCAN", "program": "our DFT code", "energy_above_hull_meV_per_atom": 0, "band_gap_eV": 0.0, "band_gap_with_spin_orbit_eV": 0.0, "magnetic_order_without_4f_moments": "none"}, "notes_on_the_results": {"notes": ["The valence and conduction bands overlap, by at least 0.57 eV.", "With spin–orbit coupling a gap may open where bands touch or cross.", "The remaining notes are on the crystal's structure and ground state.", "Learned potentials relaxed some other structures of this formula and put them higher, and DFT didn't calculate them, so one may still be lower."]}, "run_times": {"this_property": ["Our DFT code, HSE06 single point with band energies (6 atoms, 144 k-points, bands at 5 k-points): 78 s on 16 vCPUs (AMD EPYC)."]}}